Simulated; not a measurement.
{"formula": "Ca3BiN", "space_group": "Pm-3m", "property": "dielectric response", "method": {"name": "r²SCAN perturbation theory, at 0 K", "program": "dft", "known_error": "In our tests against measurements, in r²SCAN, electronic permittivities of main-group and closed-shell compounds were typically 4% too high (65 crystals), and static ones from 20 to 40 were 16% off (20, mostly measured at room temperature)."}, "notes": ["In our tests on crystals that have gaps under 1.5 eV and no Pb or Bi, the electronic permittivity was up to 40% off.", "The indices and the reflectance, at normal incidence, hold well below the gap and above the vibrations, and the polarisability is by Clausius and Mossotti's relation.", "Tensors have x along a and y in the plane of a and b, and a Born tensor is that of the atom at its site's listed position, with a row for each direction of the field.", "The listed frequencies are harmonic, at Γ and transverse, with each degenerate set given once. Stability away from Γ wasn't calculated.", "The remaining notes are on the crystal's structure and ground state.", "The ground state's two gaps alone don't show whether spin–orbit coupling has inverted the bands.", "Without spin–orbit coupling, the gap in r²SCAN of a compound of Pb, Bi or Po can be far wider than the real one, as it is in PbTe and Bi₂Te₃.", "With spin–orbit coupling a gap in r²SCAN is usually too narrow, unless the bands are inverted, so it needn't be nearer the real one than the gap without."], "caution": "Some of these results are doubtful; see the notes after them.", "structure": {"cell": {"a": 4.885}, "sites": [["Ca", "3c", 0, 0.5, 0.5], ["Bi", "1a", 0, 0, 0], ["N", "1b", 0.5, 0.5, 0.5]], "relaxed_in": "r²SCAN", "starting_structure": "a measured one from the Crystallography Open Database"}, "values": {"static_permittivity": 24.1, "electronic_permittivity": 9.67, "ionic_permittivity": 14.4, "refractive_index": 3.11, "principal_refractive_indices": [3.11, 3.11, 3.11], "birefringence": 0.0, "reflectance_below_the_gap": 0.264, "electronic_polarisability_Å3_per_formula_unit": 20.7, "static_permittivity_tensor": [[24.1, 0, 0], [0, 24.1, 0], [0, 0, 24.1]], "electronic_permittivity_tensor": [[9.67, 0, 0], [0, 9.67, 0], [0, 0, 9.67]], "born_charges_e": [{"site": "Ca", "mean": 2.42, "tensor": [[2.34, 0, 0], [0, 2.46, 0], [0, 0, 2.46]]}, {"site": "Bi", "mean": -3.0}, {"site": "N", "mean": -4.25}], "infrared_active_frequencies_cm-1": [104, 245, 306], "permittivity_that_each_adds": [7.26, 0.0, 7.13], "other_optical_frequencies_cm-1": [151], "highest_polar_longitudinal_frequency_cm-1": 409}, "ground_state": {"method": "r²SCAN", "program": "dft", "energy_above_hull_meV_per_atom": 0, "magnetic_order": "none"}, "notes_on_the_results": {"notes": ["Of the 14.4 that the ions add to the mean permittivity, 7.26 comes from the vibration at 104 cm⁻¹ (kinetic energy 58% Ca and 39% Bi) and 7.13 from that at 306 cm⁻¹ (93% N). The polar vibrations' mean frequency, weighted by what each adds and taken over inverse squares, is 139 cm⁻¹.", "The lowest optical vibration's kinetic energy is 58% Ca and 39% Bi, and the highest one's 93% N.", "Spin–orbit coupling may invert the bands, and these values, which leave it out, could then be far off.", "The structure's symmetry forbids piezoelectricity."]}, "run_times": {"this_property": ["r²SCAN DFPT Γ-point phonons, permittivity and Born charges with their ground state (5 atoms, 500 k-points, 1,152-point k-mesh for the field's response in a reduced basis): 2.9 min on 16 vCPUs (Intel Xeon)."]}}